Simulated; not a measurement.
{"formula": "YNi12B6", "space_group": "Cmc2_1", "property": "electric field gradients and quadrupole couplings", "method": {"name": "r²SCAN", "program": "our DFT code", "known_error": "In our tests on 74 crystals, 83 quadrupole couplings of various elements lay typically 10% from the measured ones, and within 25% four times in five, though small ones can be far off."}, "notes": ["The gradients are for atoms at rest. Vzz is the tensor's principal value of largest size. A coupling is the size of eQVzz/h, for the isotope's tabulated quadrupole moment Q (Stone, IAEA, INDC(NDS)-0833, 2021). A site's number counts its element's sites in the structure's order."], "caution": "Some of these results are doubtful; see the notes after them.", "values": {"sites": {"Y": {"Vzz_1e21_V_per_m2": 2.57, "asymmetry": 0.98}, "Ni1": {"Vzz_1e21_V_per_m2": -3.01, "asymmetry": 0.99, "isotope": "61Ni", "quadrupole_coupling_size_MHz": 11.8, "highest_NQR_line_MHz": 6.8}, "Ni2": {"Vzz_1e21_V_per_m2": 2.63, "asymmetry": 0.5, "isotope": "61Ni", "quadrupole_coupling_size_MHz": 10.3, "highest_NQR_line_MHz": 5.36}, "Ni3": {"Vzz_1e21_V_per_m2": -1.89, "asymmetry": 0.97, "isotope": "61Ni", "quadrupole_coupling_size_MHz": 7.41, "highest_NQR_line_MHz": 4.24}, "Ni4": {"Vzz_1e21_V_per_m2": -1.55, "asymmetry": 0.53, "isotope": "61Ni", "quadrupole_coupling_size_MHz": 6.07, "highest_NQR_line_MHz": 3.17}, "Ni5": {"Vzz_1e21_V_per_m2": 2.49, "asymmetry": 0.98, "isotope": "61Ni", "quadrupole_coupling_size_MHz": 9.77, "highest_NQR_line_MHz": 5.62}, "Ni6": {"Vzz_1e21_V_per_m2": 3.11, "asymmetry": 0.57, "isotope": "61Ni", "quadrupole_coupling_size_MHz": 12.2, "highest_NQR_line_MHz": 6.42}, "Ni7": {"Vzz_1e21_V_per_m2": 2.89, "asymmetry": 0.76, "isotope": "61Ni", "quadrupole_coupling_size_MHz": 11.3, "highest_NQR_line_MHz": 6.18}, "B1": {"Vzz_1e21_V_per_m2": 0.61, "asymmetry": 0.66, "Vzz_axis": "at 78° to its shortest bond (to Ni)", "isotope": "11B", "quadrupole_coupling_size_MHz": 0.6, "highest_NQR_line_MHz": 0.321}, "B2": {"Vzz_1e21_V_per_m2": 0.66, "asymmetry": 0.56, "Vzz_axis": "at 76° to its shortest bond (to Ni)", "isotope": "11B", "quadrupole_coupling_size_MHz": 0.646, "highest_NQR_line_MHz": 0.34}, "B3": {"Vzz_1e21_V_per_m2": 0.56, "asymmetry": 0.87, "Vzz_axis": "at 70° to its shortest bond (to Ni)", "isotope": "11B", "quadrupole_coupling_size_MHz": 0.546, "highest_NQR_line_MHz": 0.306}, "B4": {"Vzz_1e21_V_per_m2": 0.64, "asymmetry": 0.46, "Vzz_axis": "at 80° to its shortest bond (to Ni)", "isotope": "11B", "quadrupole_coupling_size_MHz": 0.624, "highest_NQR_line_MHz": 0.323}}}, "structure": {"cell": {"a": 9.479, "b": 7.301, "c": 10.894}, "sites": [["Y", "4a", 0, 0.1669, -0.0006], ["Ni", "4a", 0, 0.2193, 0.396], ["Ni", "4a", 0, 0.4324, 0.5777], ["Ni", "8b", 0.1311, 0.3258, 0.7615], ["Ni", "8b", 0.1311, 0.3431, 0.2194], ["Ni", "8b", 0.1321, 0.0139, 0.24], ["Ni", "8b", 0.1823, 0.1859, 0.5583], ["Ni", "8b", 0.1928, 0.4643, 0.4278], ["B", "4a", 0, 0.1629, 0.6581], ["B", "4a", 0, 0.488, 0.3394], ["B", "8b", 0.2066, 0.1939, 0.3733], ["B", "8b", 0.2155, 0.4579, 0.6104]], "relaxed_in": "r²SCAN", "starting_structure": "a calculated one from the Materials Project"}, "ground_state": {"method": "r²SCAN", "program": "our DFT code", "energy_above_hull_meV_per_atom": 0, "magnetic_order": "none"}, "notes_on_the_results": {"notes": ["By Löwdin's projections, B1's p orbital along the axis of Vzz holds 0.92 electrons, and the two across it 0.96 each on average; B2's p orbital along the axis of Vzz holds 0.91 electrons, and the two across it 0.96 each on average; B4's p orbital along the axis of Vzz holds 0.92 electrons, and the two across it 0.97 each on average. These counts move charge from anions to cations, so they compare only between sites with like neighbours, and to about 0.03 electron. In our tests an imbalance of under 0.2 electron followed the gradient poorly.", "The gradient at Ni1, Ni2, Ni3, Ni4, Ni5, Ni6 and Ni7 is less sure than the known error says. In our repeats of gradients over 0.3 × 10²¹ V/m² that passed our other checks, our DFT code's and VASP's sizes differed by over a quarter at 17 of 48 sites of Ni and 12 of 44 of Ir, against 4% of all others.", "At Y, Ni1, Ni2, Ni3, Ni4, Ni5, Ni6 and Ni7, a coarser mesh of k-points may change the gradient by up to a quarter, or by 0.04 × 10²¹ V/m² where it is small.", "Where the asymmetry is near 1, Vzz's sign and axis say little."]}, "run_times": {"this_property": ["Our DFT code, r²SCAN single point with electric field gradients, 2 runs (38 atoms): 74 s (144 k-points) and 2.1 min (288 k-points) on 16 vCPUs (AMD EPYC).", "Our DFT code, r²SCAN single point (38 atoms, 288 k-points): 3.1 min on 16 vCPUs (AMD EPYC).", "Together these used 1.7 vCPU-hours."]}}